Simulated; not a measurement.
{"material": "ScB₂ on AlN(10-10)", "family": "contacts to nitride semiconductors", "design": {"semiconductor": "AlN", "face": "(10-10)", "contact": "ScB2"}, "name": "ScB₂ on AlN(10-10)", "semiconductor": "AlN", "semiconductor_face": "(10-10)", "contact": "ScB2", "contact_structure": "relaxed from COD 1510831", "contact_space_group": "P6/mmm", "spin": "none, so any magnetic order is left out", "terminating_element": null, "segregated_element": null, "method": "Periodic cells of alternating semiconductor and contact, each with two interfaces and its own orientation of the contact, which takes the strain. The learned potential PET-MAD chose each cell's endings and arrangement. Our DFT code then relaxed all but the semiconductor's middle in r²SCAN (PAW, 480 eV). A barrier joins r²SCAN's Fermi level to the bulk's HSE06 band edges through the electrostatic potential in that middle, with spin–orbit coupling in the valence edge. It and the interface energy are means of the cell's two interfaces. The interface energy is against the bulk semiconductor and the strained contact, whose strain energy is the learned potential's, at the chemical potentials given, which are in the middle of any range that is left free, and against the pure element for any added atoms. That with no reservoir has each cell at the potentials that favour it least, of those that the two crystals allow. A relaxation has settled once its forces are under 0.12 eV/Å and the next step promises under 0.03 eV, or once they are under 0.35 eV/Å and two steps have gained under 0.03 eV.", "check_against_measurements": {"summary": "This method failed its comparison with measurements on such contacts. Against published electron barriers of 13 contacts on GaN and AlN, it was 1.16 eV off (root mean square), though studies of n-type and p-type layers differ by more than that among themselves. Within one study, the difference between two contacts was 1.00 eV off, which is worse than the 0.42 eV of predicting none. AlGaN₂, BN, most compounds and interface energies are unchecked. That comparison came before the search was made to favour stoichiometric faces, and a rerun of most of its cases was still worse than predicting none. The calculated gaps of GaN and AlN are 3.15 and 5.61 eV, against a measured 3.43 (Liu et al., MRS Proceedings) and 6.02 (Physical Review B 82, 075208, 2010). So these values are this method's, and aren't known to be a real contact's.", "properties": {}}, "notes": ["with one cell, the barrier is that of the arrangement found, and another search could give a different one", "every interface is clean and at 0 K; the search lets the outer 3 to 4 Å of each crystal mix, which for a reactive metal can take up most or all of the contact, as that may be only 11 Å thick", "the search is short and can miss the lowest arrangement, and the barriers have no image lowering or band bending", "the k-mesh is shifted to leave out the zone's centre, so states at a band's very edge aren't sampled; a negative barrier means that the Fermi level lies in the band, and its size is rough", "VASP supplied the band edges' small steps from the k-mesh to the true extrema, and the spin–orbit shift", "in choosing the cells, any more or less N than a stoichiometric face has was priced at whichever end of the semiconductor's range of chemical potentials favours it least"], "electron_barrier_eV": 1.73, "hole_barrier_eV": 3.88, "hse06_band_gap_eV": 5.61, "interface_energy_J_per_m2": 3.09, "interface_energy_with_no_reservoir_J_per_m2": 3.89, "values_are": "means over the cells", "cells_without_a_result": 0, "barrier_standard_error_eV": 0.29, "barrier_standard_error_is": "from the difference between a cell's two interfaces", "chemical_potentials_against_the_elements_eV": {"Al": -1.63, "N": -1.63, "Sc": -1.37, "B": -0.69}, "cells": [{"contact_face": "(10-10)", "contact_strains_percent": [-1.2, -5.9], "area_angstrom2": 61.8, "formula": "Al72B51N72Sc30", "electron_barrier_eV": 1.73, "hole_barrier_eV": 3.88, "interface_energy_J_per_m2": 3.09, "rough_electron_barriers_at_the_semiconductors_upper_and_lower_faces_from_the_field_in_its_middle_eV": [1.44, 2.02], "k_mesh": [4, 4, 1], "largest_force_eV_per_angstrom": 0.038, "relaxation_settled": true, "thickest_mixed_layer_angstrom": 0.0, "contact_atoms": 81, "contact_atoms_over_3.6_angstrom_from_the_semiconductors": 54, "structure_from_the_learned_potential": {"lattice_angstrom": [[6.212, 0.0, 0.0], [0.0, 9.947, 0.0], [1.541, -2.843, 37.743]], "species": ["Sc", "Sc", "Sc", "Sc", "Sc", "Sc", "B", "B", "B", "B", "B", "B", "B", "B", "B", "B", "B", "B", "Sc", "Sc", "Sc", "Sc", "Sc", "Sc", "B", "N", "N", "Al", "N", "Al", "Al", "N", "Al", "Al", "Al", "N", "N", "N", "N", "Al", "Al", "N", "N", "Al", "Al", "Al", "Al", "N", "N", "N", "N", "N", "Al", "N", "Al", "Al", "Al", "Al", "N", "Al", "N", "Al", "N", "Al", "N", "Al", "N", "Al", "N", "Al", "N", "Al", "N", "Al", "N", "Al", "N", "Al", "N", "Al", "N", "Al", "N", "Al", "N", "Al", "N", "Al", "N", "Al", "N", "Al", "N", "Al", "N", "Al", "N", "Al", "N", "Al", "N", "Al", "N", "Al", "N", "Al", "N", "Al", "N", "Al", "N", "Al", "N", "Al", "N", "Al", "N", "Al", "N", "Al", "N", "Al", "N", "Al", "N", "Al", "N", "Al", "N", "Al", "N", "Al", "N", "Al", "N", "Al", "N", "Al", "Al", "Al", "Al", "N", "N", "N", "N", "Al", "Al", "Al", "Al", "N", "N", "N", "N", "Al", "Al", "N", "N", "N", "N", "Al", "Al", "Al", "Al", "Al", "Al", "N", "N", "N", "N", "B", "B", "Sc", "Sc", "Sc", "Sc", "Sc", "Sc", "B", "B", "B", "B", "B", "B", "B", "B", "B", "B", "B", "B", "Sc", "Sc", "Sc", "Sc", "Sc", "Sc", "B", "B", "B", "B", "B", "B", "B", "B", "B", "B", "B", "B", "Sc", "Sc", "Sc", "Sc", "Sc", "Sc", "B", "B", "B", "B", "B", "B", "B", "B", "B", "B", "B", "B"], "cartesian_positions_angstrom": [[6.211, 5.531, -16.144], [3.105, 5.545, -16.104], [6.212, 8.895, -16.019], [3.106, 8.887, -15.99], [3.106, 2.196, -15.984], [6.212, 2.196, -15.986], [4.672, 7.198, -15.208], [1.538, 7.199, -15.206], [1.556, 3.869, -15.169], [4.654, 3.869, -15.169], [1.557, 0.571, -14.896], [4.656, 0.571, -14.896], [6.211, 7.165, -14.43], [6.211, 3.915, -14.37], [3.105, 3.918, -14.36], [3.103, 7.21, -14.255], [6.211, 0.569, -14.06], [3.106, 0.559, -14.009], [4.686, 5.559, -13.467], [1.523, 5.559, -13.467], [4.735, 8.658, -13.223], [1.474, 8.66, -13.222], [4.655, 2.397, -13.103], [1.555, 2.398, -13.103], [3.104, 7.021, -12.499], [3.106, 8.123, -11.379], [6.211, 8.238, -11.319], [3.105, 0.147, -11.301], [3.106, 3.032, -11.211], [3.104, 4.97, -11.17], [-0.001, 0.184, -11.185], [-0.001, 2.884, -11.166], [6.211, 4.756, -11.082], [1.497, 7.476, -10.409], [4.714, 7.476, -10.408], [4.691, 5.55, -10.318], [4.615, 0.614, -10.332], [1.517, 5.549, -10.315], [1.595, 0.614, -10.332], [4.625, 2.492, -10.213], [1.586, 2.492, -10.213], [1.554, 8.038, -8.604], [4.656, 8.038, -8.604], [4.649, 9.925, -8.508], [1.562, 9.925, -8.508], [1.549, 4.988, -8.466], [4.661, 4.988, -8.467], [4.655, 3.094, -8.475], [1.555, 3.093, -8.474], [-0.001, 0.585, -7.652], [3.105, 0.588, -7.633], [3.105, 5.581, -7.625], [3.105, 7.469, -7.651], [-0.001, 5.583, -7.614], [-0.001, 7.473, -7.645], [6.211, 2.486, -7.589], [3.105, 2.489, -7.578], [3.106, 0.006, -5.812], [3.106, 8.058, -5.861], [3.106, 4.992, -5.807], [3.106, 3.092, -5.822], [6.212, 0.01, -5.818], [6.212, 8.062, -5.859], [6.212, 4.989, -5.805], [6.212, 3.088, -5.828], [1.553, 7.475, -4.931], [1.553, 5.576, -4.931], [1.553, 2.501, -4.931], [1.553, 0.602, -4.931], [4.659, 7.475, -4.931], [4.659, 5.576, -4.931], [4.659, 2.501, -4.931], [4.659, 0.602, -4.931], [4.659, 0.014, -3.138], [4.659, 8.062, -3.138], [4.659, 4.988, -3.138], [4.659, 3.089, -3.138], [1.553, 0.014, -3.138], [1.553, 8.062, -3.138], [1.553, 4.988, -3.138], [1.553, 3.089, -3.138], [3.106, 7.475, -2.242], [3.106, 5.576, -2.242], [3.106, 2.501, -2.242], [3.106, 0.602, -2.242], [6.212, 7.475, -2.242], [6.212, 5.576, -2.242], [6.212, 2.501, -2.242], [6.212, 0.602, -2.242], [6.212, 0.014, -0.448], [6.212, 8.062, -0.448], [6.212, 4.988, -0.448], [6.212, 3.089, -0.448], [3.106, 0.014, -0.448], [3.106, 8.062, -0.448], [3.106, 4.988, -0.448], [3.106, 3.089, -0.448], [4.659, 7.475, 0.448], [4.659, 5.576, 0.448], [4.659, 2.501, 0.448], [4.659, 0.602, 0.448], [1.553, 7.475, 0.448], [1.553, 5.576, 0.448], [1.553, 2.501, 0.448], [1.553, 0.602, 0.448], [1.553, 0.014, 2.242], [1.553, 8.062, 2.242], [1.553, 4.988, 2.242], [1.553, 3.089, 2.242], [4.659, 0.014, 2.242], [4.659, 8.062, 2.242], [4.659, 4.988, 2.242], [4.659, 3.089, 2.242], [6.212, 7.475, 3.138], [6.212, 5.576, 3.138], [6.212, 2.501, 3.138], [6.212, 0.602, 3.138], [3.106, 7.475, 3.138], [3.106, 5.576, 3.138], [3.106, 2.501, 3.138], [3.106, 0.602, 3.138], [3.106, 0.014, 4.931], [3.106, 8.062, 4.931], [3.106, 4.988, 4.931], [3.106, 3.089, 4.931], [6.212, 0.014, 4.931], [6.212, 8.062, 4.931], [6.212, 4.988, 4.931], [6.212, 3.089, 4.931], [1.553, 7.472, 5.811], [1.553, 5.576, 5.849], [1.553, 2.502, 5.802], [1.553, 0.604, 5.846], [4.659, 7.472, 5.811], [4.658, 5.576, 5.849], [4.659, 2.502, 5.802], [4.658, 0.604, 5.846], [1.554, 9.949, 7.611], [4.66, 9.949, 7.611], [1.554, 4.986, 7.628], [4.66, 4.986, 7.628], [4.659, 3.087, 7.614], [1.554, 3.087, 7.614], [1.554, 8.059, 7.635], [4.66, 8.059, 7.635], [3.106, 2.5, 8.458], [0.0, 2.5, 8.458], [0.002, 7.446, 8.489], [3.107, 7.446, 8.489], [0.0, 0.599, 8.549], [3.106, 0.599, 8.549], [3.106, 5.562, 8.56], [0.001, 5.562, 8.56], [3.107, 9.918, 10.291], [0.001, 9.918, 10.291], [3.105, 3.094, 10.284], [6.211, 3.094, 10.284], [0.002, 8.055, 10.324], [3.108, 8.055, 10.324], [3.108, 5.017, 10.363], [0.002, 5.018, 10.363], [1.551, 2.493, 11.087], [4.657, 2.493, 11.087], [4.66, 7.465, 11.2], [1.554, 7.465, 11.2], [4.66, 0.454, 11.288], [1.554, 0.454, 11.288], [1.554, 5.612, 11.311], [4.66, 5.612, 11.31], [1.544, 1.21, 12.667], [4.65, 1.21, 12.667], [6.199, 5.89, 13.31], [3.093, 5.89, 13.31], [6.202, 9.37, 13.32], [3.096, 9.37, 13.32], [3.096, 2.784, 13.572], [6.202, 2.784, 13.572], [4.649, 7.636, 14.311], [1.543, 7.636, 14.311], [1.542, 1.002, 14.367], [4.648, 1.002, 14.367], [4.65, 4.384, 14.514], [1.544, 4.384, 14.513], [6.201, 7.655, 15.137], [3.095, 7.655, 15.137], [6.2, 1.022, 15.282], [3.094, 1.022, 15.282], [6.202, 4.39, 15.337], [3.096, 4.39, 15.337], [1.542, 2.695, 16.224], [1.542, 9.302, 16.148], [1.542, 6.038, 16.195], [4.648, 2.695, 16.225], [4.648, 9.302, 16.149], [4.648, 6.038, 16.195], [3.095, 4.372, 17.156], [3.095, 1.015, 17.105], [3.096, 7.675, 17.12], [6.201, 4.372, 17.156], [6.2, 1.014, 17.105], [6.201, 7.675, 17.12], [1.541, 4.367, 18.041], [1.541, 1.016, 18.009], [1.542, 7.679, 18.015], [4.647, 4.367, 18.04], [4.647, 1.017, 18.01], [4.647, 7.678, 18.014], [6.199, 2.692, 18.933], [6.2, 9.319, 18.941], [6.2, 6.03, 18.955], [3.096, 2.692, 18.934], [3.095, 9.319, 18.941], [3.095, 6.03, 18.955], [1.541, 4.374, 19.849], [1.541, 1.01, 19.844], [1.542, 7.679, 19.907], [4.647, 4.373, 19.853], [4.647, 1.014, 19.849], [4.648, 7.676, 19.909], [6.193, 4.377, 20.742], [6.196, 1.009, 20.734], [6.195, 7.678, 20.804], [3.1, 4.377, 20.742], [3.097, 1.008, 20.734], [3.099, 7.678, 20.804]]}, "structure_relaxed_in_r2scan": {"lattice_angstrom": [[6.212, 0.0, 0.0], [0.0, 9.947, 0.0], [1.547, -2.863, 37.85]], "species": ["Sc", "Sc", "Sc", "Sc", "Sc", "Sc", "B", "B", "B", "B", "B", "B", "B", "B", "B", "B", "B", "B", "Sc", "Sc", "Sc", "Sc", "Sc", "Sc", "B", "N", "N", "Al", "N", "Al", "Al", "N", "Al", "Al", "Al", "N", "N", "N", "N", "Al", "Al", "N", "N", "Al", "Al", "Al", "Al", "N", "N", "N", "N", "N", "Al", "N", "Al", "Al", "Al", "Al", "N", "Al", "N", "Al", "N", "Al", "N", "Al", "N", "Al", "N", "Al", "N", "Al", "N", "Al", "N", "Al", "N", "Al", "N", "Al", "N", "Al", "N", "Al", "N", "Al", "N", "Al", "N", "Al", "N", "Al", "N", "Al", "N", "Al", "N", "Al", "N", "Al", "N", "Al", "N", "Al", "N", "Al", "N", "Al", "N", "Al", "N", "Al", "N", "Al", "N", "Al", "N", "Al", "N", "Al", "N", "Al", "N", "Al", "N", "Al", "N", "Al", "N", "Al", "N", "Al", "N", "Al", "N", "Al", "N", "Al", "Al", "Al", "Al", "N", "N", "N", "N", "Al", "Al", "Al", "Al", "N", "N", "N", "N", "Al", "Al", "N", "N", "N", "N", "Al", "Al", "Al", "Al", "Al", "Al", "N", "N", "N", "N", "B", "B", "Sc", "Sc", "Sc", "Sc", "Sc", "Sc", "B", "B", "B", "B", "B", "B", "B", "B", "B", "B", "B", "B", "Sc", "Sc", "Sc", "Sc", "Sc", "Sc", "B", "B", "B", "B", "B", "B", "B", "B", "B", "B", "B", "B", "Sc", "Sc", "Sc", "Sc", "Sc", "Sc", "B", "B", "B", "B", "B", "B", "B", "B", "B", "B", "B", "B"], "cartesian_positions_angstrom": [[6.212, 5.546, -16.183], [3.106, 5.56, -16.144], [6.212, 8.891, -16.076], [3.106, 8.885, -16.046], [3.106, 2.209, -16.049], [6.212, 2.2, -16.057], [4.668, 7.213, -15.276], [1.543, 7.213, -15.276], [1.557, 3.882, -15.255], [4.654, 3.882, -15.255], [1.556, 0.584, -14.995], [4.656, 0.584, -14.995], [6.212, 7.18, -14.468], [6.212, 3.881, -14.43], [3.106, 3.921, -14.389], [3.106, 7.228, -14.305], [6.212, 0.562, -14.141], [3.106, 0.568, -14.107], [4.708, 5.581, -13.5], [1.504, 5.581, -13.5], [4.734, 8.666, -13.278], [1.478, 8.666, -13.278], [4.659, 2.417, -13.22], [1.553, 2.417, -13.22], [3.106, 7.019, -12.546], [3.106, 8.139, -11.389], [6.212, 8.258, -11.277], [3.106, 0.15, -11.301], [3.106, 3.072, -11.185], [3.106, 4.997, -11.186], [-0.0, 0.185, -11.184], [0.0, 2.932, -11.155], [6.212, 4.823, -11.169], [1.503, 7.489, -10.432], [4.709, 7.489, -10.432], [4.686, 5.575, -10.285], [4.618, 0.638, -10.315], [1.526, 5.575, -10.285], [1.594, 0.638, -10.315], [4.632, 2.522, -10.248], [1.579, 2.522, -10.248], [1.559, 8.054, -8.586], [4.653, 8.054, -8.586], [4.649, 9.942, -8.536], [1.563, 9.942, -8.536], [1.549, 5.002, -8.492], [4.663, 5.002, -8.492], [4.656, 3.105, -8.467], [1.555, 3.105, -8.467], [0.0, 0.594, -7.644], [3.106, 0.598, -7.625], [3.106, 5.586, -7.61], [3.106, 7.476, -7.661], [0.0, 5.59, -7.602], [0.0, 7.483, -7.66], [6.212, 2.498, -7.608], [3.106, 2.502, -7.597], [3.106, 0.009, -5.832], [3.106, 8.06, -5.844], [3.106, 4.992, -5.825], [3.106, 3.092, -5.811], [6.212, 0.012, -5.839], [6.212, 8.063, -5.845], [6.212, 4.99, -5.824], [6.212, 3.088, -5.816], [1.553, 7.475, -4.931], [1.553, 5.576, -4.931], [1.553, 2.501, -4.931], [1.553, 0.602, -4.931], [4.659, 7.475, -4.931], [4.659, 5.576, -4.931], [4.659, 2.501, -4.931], [4.659, 0.602, -4.931], [4.659, 0.014, -3.138], [4.659, 8.062, -3.138], [4.659, 4.988, -3.138], [4.659, 3.089, -3.138], [1.553, 0.014, -3.138], [1.553, 8.062, -3.138], [1.553, 4.988, -3.138], [1.553, 3.089, -3.138], [3.106, 7.475, -2.242], [3.106, 5.576, -2.242], [3.106, 2.501, -2.242], [3.106, 0.602, -2.242], [6.212, 7.475, -2.242], [6.212, 5.576, -2.242], [6.212, 2.501, -2.242], [6.212, 0.602, -2.242], [6.212, 0.014, -0.448], [6.212, 8.062, -0.448], [6.212, 4.988, -0.448], [6.212, 3.089, -0.448], [3.106, 0.014, -0.448], [3.106, 8.062, -0.448], [3.106, 4.988, -0.448], [3.106, 3.089, -0.448], [4.659, 7.475, 0.448], [4.659, 5.576, 0.448], [4.659, 2.501, 0.448], [4.659, 0.602, 0.448], [1.553, 7.475, 0.448], [1.553, 5.576, 0.448], [1.553, 2.501, 0.448], [1.553, 0.602, 0.448], [1.553, 0.014, 2.242], [1.553, 8.062, 2.242], [1.553, 4.988, 2.242], [1.553, 3.089, 2.242], [4.659, 0.014, 2.242], [4.659, 8.062, 2.242], [4.659, 4.988, 2.242], [4.659, 3.089, 2.242], [6.212, 7.475, 3.138], [6.212, 5.576, 3.138], [6.212, 2.501, 3.138], [6.212, 0.602, 3.138], [3.106, 7.475, 3.138], [3.106, 5.576, 3.138], [3.106, 2.501, 3.138], [3.106, 0.602, 3.138], [3.106, 0.014, 4.931], [3.106, 8.062, 4.931], [3.106, 4.988, 4.931], [3.106, 3.089, 4.931], [6.212, 0.014, 4.931], [6.212, 8.062, 4.931], [6.212, 4.988, 4.931], [6.212, 3.089, 4.931], [1.553, 7.474, 5.832], [1.553, 5.576, 5.833], [1.553, 2.501, 5.819], [1.553, 0.601, 5.838], [4.659, 7.474, 5.832], [4.659, 5.576, 5.833], [4.659, 2.501, 5.819], [4.659, 0.601, 5.838], [1.552, 9.959, 7.631], [4.658, 9.959, 7.631], [1.553, 4.992, 7.633], [4.659, 4.992, 7.633], [4.658, 3.089, 7.606], [1.552, 3.089, 7.606], [1.552, 8.065, 7.634], [4.658, 8.065, 7.634], [3.105, 2.51, 8.489], [-0.001, 2.51, 8.489], [-0.0, 7.461, 8.527], [3.105, 7.461, 8.527], [-0.001, 0.606, 8.545], [3.105, 0.606, 8.545], [3.106, 5.577, 8.53], [-0.0, 5.577, 8.53], [3.105, 9.936, 10.326], [-0.002, 9.936, 10.326], [3.104, 3.126, 10.261], [6.211, 3.126, 10.261], [-0.001, 8.066, 10.329], [3.104, 8.066, 10.329], [3.106, 5.045, 10.363], [0.0, 5.045, 10.363], [1.552, 2.572, 11.138], [4.658, 2.575, 11.139], [4.657, 7.475, 11.252], [1.552, 7.475, 11.252], [4.657, 0.505, 11.28], [1.551, 0.508, 11.278], [1.553, 5.624, 11.262], [4.659, 5.623, 11.262], [1.549, 1.208, 12.672], [4.655, 1.212, 12.672], [6.204, 5.85, 13.399], [3.099, 5.85, 13.399], [6.204, 9.358, 13.429], [3.103, 9.358, 13.429], [3.102, 2.78, 13.635], [6.207, 2.78, 13.635], [4.653, 7.642, 14.363], [1.547, 7.638, 14.356], [1.548, 1.003, 14.395], [4.654, 1.0, 14.395], [4.653, 4.374, 14.545], [1.547, 4.371, 14.545], [6.206, 7.632, 15.205], [3.1, 7.632, 15.205], [6.208, 1.019, 15.328], [3.099, 1.019, 15.328], [6.206, 4.38, 15.411], [3.1, 4.38, 15.411], [1.547, 2.678, 16.253], [1.547, 9.303, 16.183], [1.547, 6.022, 16.228], [4.653, 2.679, 16.259], [4.653, 9.304, 16.182], [4.653, 6.022, 16.228], [3.099, 4.37, 17.188], [3.099, 1.002, 17.141], [3.099, 7.66, 17.13], [6.206, 4.37, 17.188], [6.207, 1.002, 17.141], [6.207, 7.66, 17.13], [1.547, 4.366, 18.082], [1.547, 1.006, 18.046], [1.547, 7.666, 18.04], [4.653, 4.363, 18.083], [4.653, 1.006, 18.047], [4.653, 7.668, 18.041], [6.206, 2.685, 18.985], [6.206, 9.307, 18.998], [6.207, 6.017, 18.997], [3.1, 2.685, 18.985], [3.099, 9.307, 18.998], [3.099, 6.017, 18.997], [1.547, 4.365, 19.899], [1.547, 1.007, 19.886], [1.547, 7.661, 19.955], [4.653, 4.368, 19.902], [4.653, 1.006, 19.887], [4.653, 7.664, 19.953], [6.195, 4.367, 20.797], [6.199, 1.002, 20.791], [6.2, 7.673, 20.865], [3.11, 4.367, 20.797], [3.106, 1.002, 20.791], [3.105, 7.673, 20.865]]}}], "notes_on_the_results": {"notes": ["the search could add or remove atoms at the chemical potentials given, as if from a reservoir, and the interface energy includes what that gained; had the two crystals been their only source, with pure elements left over, the same cells would give 3.89 J/m², or less if those elements reacted in turn"]}, "run_times": ["structure search with the learned potential PET-MAD (225 atoms): 708 s on 16 vCPUs (Intel Xeon).", "r²SCAN relaxation in our DFT code (225 atoms): 251 s on 16 vCPUs (AMD EPYC).", "r²SCAN single point in our DFT code (225 atoms): 637 s on 16 vCPUs (AMD EPYC)."]}